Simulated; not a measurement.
{"formula": "NaYbFeO3", "space_group": "C2/m", "property": "a calculation that gave no result", "of": {"calculation": "a sum over the Fermi surface"}, "method": {"name": "a sum over the Fermi surface, for the crystal as relaxed in r²SCAN+U (U = 2.5 eV on Fe)", "program": "dft"}, "notes": ["The remaining notes are on the crystal's structure and ground state.", "r²SCAN binds trivalent Yb too weakly, by about 0.6 eV for each Yb atom beyond its usual error, and divalent YbCl₂ by 0.4, in our tests against measurement. It also puts Yb's filled 4f levels too high, which narrows the gap of a compound of divalent Yb or closes it.", "The ground state's two gaps alone don't show whether spin–orbit coupling has inverted the bands.", "r²SCAN+U can choose the wrong magnetic order, or give one to a crystal that really has none.", "With a U, an order of the d orbitals can distort a crystal far more than it really does."], "caution": "The crystal's structure or ground state is in some doubt; see the notes after the results.", "structure": {"cell": {"a": 10.673, "b": 3.315, "c": 8.898, "beta": 115.04}, "sites": [["Na", "4i", 0.3294, 0, 0.1635], ["Yb", "2a", 0, 0, 0], ["Yb", "2c", 0, 0, 0.5], ["Fe", "4i", 0.3311, 0, 0.6674], ["O", "4i", 0.0112, 0, 0.2563], ["O", "4i", 0.338, 0, 0.4372], ["O", "4i", 0.3451, 0, 0.9014]], "relaxed_in": "r²SCAN+U (U = 2.5 eV on Fe)", "starting_structure": "a calculated one from the Open Quantum Materials Database"}, "ground_state": {"method": "r²SCAN+U", "program": "dft", "energy_above_hull_meV_per_atom": 37, "magnetic_order": "ferromagnetic", "kind_of_order_is_decided_in_this_method": false}, "notes_on_the_results": {"notes": ["The sums over the Fermi surface didn't settle. Its pockets are too small for the densest k-meshes that were used.", "The remaining notes are on the crystal's structure and ground state.", "The crystal's relaxation began in space group Cmcm with 12 atoms in the primitive cell, and didn't keep that symmetry.", "The lowest calculated mixture of competing phases rests on the fitted energy of Fe, with which that metal's compounds are usually off by 0.1 eV for each of its atoms, and seldom by over 0.3. Alloys and other metal-rich compounds of Fe are left out in r²SCAN+U, and one of them might lower the mixture.", "The magnetic order is undecided, since the lowest states are too close to rank with confidence.", "The crystal comes out as a metal with its U, which suits insulators: a U favours moments, and an order of charges or orbitals that would open a gap can be missed."]}, "run_times": {"this_calculation": ["r²SCAN+U single point with band energies, 28 runs (12 atoms, 960 k-points, spin-polarised): from 99 s (bands at 521 k-points) to 5.3 min (bands at 505 k-points) on 16 vCPUs, summing to 92 min.", "BoltzTraP2, band interpolation and Boltzmann transport, 4 runs (12 atoms, 4 bands): from 3 s (144 irreducible k-points) to 70 s (3,033 irreducible k-points) on 4 vCPUs (AMD EPYC), summing to 86 s.", "BoltzTraP2, band interpolation and Boltzmann transport (12 atoms, 4 bands, 8,861 irreducible k-points): 4.0 min on 32 vCPUs (Intel Xeon).", "Together these used 27 vCPU-hours."]}}